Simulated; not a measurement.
{"material": "amorphous Sc₂O₃ on Si", "family": "amorphous insulators on silicon, germanium and other cubic channels", "design": {"channel": "Si", "host": "Sc", "guest": null, "share": 0.2, "nitrogen": 0}, "what": "one periodic stack of amorphous Sc₂O₃ and Si(001), with two interfaces", "formula": "Sc46O85Si88", "method": "A stack is periodic, with two abrupt interfaces on Si(001), and has no native oxide, interlayer, hydrogen or fixed charge. The insulator has just enough extra anions to take the electrons of the faces' cut bonds. The insulator was melted and quenched between the faces by the learned potential PET-MAD, with every mass set to 25 u, under restraints that keep the channel whole, its back bonds free of anions, the anions apart and the film unpolarised. Then r²SCAN relaxed it for up to about eight steps at one k-point, with the channel's inner planes held, and lined up the two sides by the potentials at their atoms. The insulator's edges are medians over 6 cells of the glass alone, which PET-MAD quenched and r²SCAN relaxed. They are from PBE0 with 1/ε∞ of exact exchange, in one snapshot of PET-MAD's zero-point and 300 K vibrations. The channel's edges are HSE06's at r²SCAN's lattice, with the valence edge raised as spin–orbit coupling raises r²SCAN's. The code is our DFT code, but for the channel's lattice and spin–orbit shift and the glass's ε∞, which are VASP's.", "check_against_measurements": {"summary": "This method failed its check, against internal photoemission from one group on 12 channels and photoemission from seven groups on silicon. Between channels, a change in the insulator's conduction edge over the channel's valence edge was 0.68 eV off (root mean square), where 0.5 was allowed and predicting no change gives 0.70. A change of insulator was 0.69 eV off for electrons, against 0.64, and 0.87 for holes, against 0.92. Without silica, both were about twice as far off as predicting no change. Against internal photoemission, the conduction edges of insulators other than silica lay 0.5 eV too low on silicon, on average, and 0.5 eV too high on germanium. Barriers for holes were 0.7 eV too high on average, and Al₂O₃'s and HfO₂'s on silicon 0.9 to 2.3 eV too high. Nine of the alloy channels weren't compared, SiGe among them. The channel's gap, which the barrier for electrons subtracts, is unchecked, as are the density, the permittivity and the bonds.", "properties": {}}, "caveats": ["The potential feels no long-range field, and it sets where the ions near the interface end up, and so the interface's dipole. Melting eight pairs again in r²SCAN moved their mean barriers by up to 0.7 eV, and the standard errors leave that out.", "A stack has a gap if r²SCAN gives it over 0.3 eV at its one k-point. The others are averaged in, and the mean is unsound if they are the majority.", "By our own rule, a cell is partly crystallised if its cations' strongest Bragg peak is over half a perfect crystal's. Glassy ones have 0.15 to 0.4 of it, and some lie between.", "The hybrid's gaps of these glasses can miss those of real films by about 2 eV either way. Silica's is 9.9 eV against a measured 8.9 (Afanas'ev and Stesmans, 2000)."], "against_photoemission": "In this design's mean, the insulator's conduction edge over the channel's valence edge is 0.60 eV below one group's measured value, and the barrier for holes is 0.72 eV above what follows from that group's gap of the insulator.", "this_stack": {"electron_barrier_ev": 1.49, "hole_barrier_ev": 3.17, "r2scan_gap_at_one_k_point_ev": 1.17}, "mean_of_all_stacks": {"electron_barrier_ev": 1.386, "hole_barrier_ev": 3.274, "percent_with_a_gap": 100.0}, "partly_crystallised": false, "strongest_bragg_peak_of_the_cations": 0.315, "mean_atom_of_the_channel_faces": {"bonds_to_insulator_anions": 2.0, "bonds_to_insulator_cations": 0.0, "bonds_along_the_face": 0.0, "share_with_under_four_bonds": 0.0}, "largest_force_left_ev_angstrom": 0.108, "quench_ps": 13.8, "structure_from_learned_potential": {"lattice_angstrom": [[10.88, 0.0, 0.0], [0.0, 10.88, 0.0], [0.0, 0.0, 30.154]], "sites_fractional": [["Si", 0.9902, 0.9837, 0.454], ["Si", 0.2921, 0.2711, 0.4486], ["Si", 0.0353, 0.5158, 0.4538], ["Si", 0.2355, 0.7331, 0.4583], ["Si", 0.5269, 0.0236, 0.4525], ["Si", 0.7302, 0.2347, 0.4502], ["Si", 0.5042, 0.4746, 0.4536], ["Si", 0.7764, 0.7767, 0.4528], ["Si", 0.1384, 0.3771, 0.4072], ["Si", 0.3854, 0.1229, 0.4041], ["Si", 0.1294, 0.8712, 0.4085], ["Si", 0.3851, 0.6267, 0.4133], ["Si", 0.6306, 0.3731, 0.4025], ["Si", 0.8793, 0.1253, 0.4089], ["Si", 0.6333, 0.8795, 0.4076], ["Si", 0.8828, 0.6246, 0.4098], ["Si", 0.0038, 0.2527, 0.3633], ["Si", 0.2508, 0.999, 0.3621], ["Si", 0.0021, 0.7504, 0.3619], ["Si", 0.2588, 0.5067, 0.3626], ["Si", 0.5025, 0.2513, 0.3587], ["Si", 0.7546, 0.004, 0.3612], ["Si", 0.5022, 0.7524, 0.3641], ["Si", 0.7563, 0.5046, 0.3616], ["Si", 0.125, 0.125, 0.3157], ["Si", 0.375, 0.375, 0.3157], ["Si", 0.125, 0.625, 0.3157], ["Si", 0.375, 0.875, 0.3157], ["Si", 0.625, 0.125, 0.3157], ["Si", 0.875, 0.375, 0.3157], ["Si", 0.625, 0.625, 0.3157], ["Si", 0.875, 0.875, 0.3157], ["Si", 0.0, 0.0, 0.2706], ["Si", 0.25, 0.25, 0.2706], ["Si", 0.0, 0.5, 0.2706], ["Si", 0.25, 0.75, 0.2706], ["Si", 0.5, 0.0, 0.2706], ["Si", 0.75, 0.25, 0.2706], ["Si", 0.5, 0.5, 0.2706], ["Si", 0.75, 0.75, 0.2706], ["Si", 0.125, 0.375, 0.2255], ["Si", 0.375, 0.125, 0.2255], ["Si", 0.125, 0.875, 0.2255], ["Si", 0.375, 0.625, 0.2255], ["Si", 0.625, 0.375, 0.2255], ["Si", 0.875, 0.125, 0.2255], ["Si", 0.625, 0.875, 0.2255], ["Si", 0.875, 0.625, 0.2255], ["Si", 0.0, 0.25, 0.1804], ["Si", 0.25, 0.0, 0.1804], ["Si", 0.0, 0.75, 0.1804], ["Si", 0.25, 0.5, 0.1804], ["Si", 0.5, 0.25, 0.1804], ["Si", 0.75, 0.0, 0.1804], ["Si", 0.5, 0.75, 0.1804], ["Si", 0.75, 0.5, 0.1804], ["Si", 0.125, 0.125, 0.1353], ["Si", 0.375, 0.375, 0.1353], ["Si", 0.125, 0.625, 0.1353], ["Si", 0.375, 0.875, 0.1353], ["Si", 0.625, 0.125, 0.1353], ["Si", 0.875, 0.375, 0.1353], ["Si", 0.625, 0.625, 0.1353], ["Si", 0.875, 0.875, 0.1353], ["Si", 0.997, 0.006, 0.0907], ["Si", 0.2528, 0.2458, 0.0896], ["Si", 0.9995, 0.4991, 0.0908], ["Si", 0.2524, 0.7491, 0.0879], ["Si", 0.5019, 0.9993, 0.0871], ["Si", 0.7496, 0.2516, 0.0865], ["Si", 0.4973, 0.5032, 0.0884], ["Si", 0.7424, 0.758, 0.0922], ["Si", 0.1289, 0.3764, 0.0462], ["Si", 0.3731, 0.1189, 0.0409], ["Si", 0.1239, 0.8826, 0.0474], ["Si", 0.3755, 0.6263, 0.0386], ["Si", 0.6233, 0.3819, 0.0417], ["Si", 0.881, 0.1277, 0.0401], ["Si", 0.6312, 0.8776, 0.0403], ["Si", 0.862, 0.6251, 0.052], ["Si", 0.0327, 0.237, 0.9978], ["Si", 0.2237, 0.0114, 0.9944], ["Si", 0.9793, 0.7599, 0.0121], ["Si", 0.263, 0.4749, 0.9951], ["Si", 0.4754, 0.2731, 0.9995], ["Si", 0.7907, 0.9733, 0.9944], ["Si", 0.5238, 0.7353, 0.9943], ["Si", 0.7346, 0.5315, 0.9987], ["O", 0.9708, 0.0975, 0.8308], ["O", 0.3619, 0.8446, 0.6143], ["Sc", 0.8726, 0.0285, 0.8804], ["Sc", 0.5293, 0.5243, 0.7004], ["O", 0.9936, 0.1777, 0.5899], ["O", 0.273, 0.1724, 0.578], ["Sc", 0.3026, 0.0381, 0.6264], ["O", 0.5318, 0.5714, 0.7693], ["O", 0.6278, 0.6287, 0.9826], ["O", 0.2002, 0.1762, 0.8647], ["O", 0.2465, 0.7392, 0.8858], ["O", 0.4154, 0.3825, 0.7213], ["Sc", 0.6758, 0.2835, 0.6128], ["Sc", 0.3478, 0.8288, 0.6909], ["O", 0.1954, 0.4393, 0.6534], ["O", 0.7335, 0.156, 0.8638], ["O", 0.1025, 0.4033, 0.8687], ["O", 0.1314, 0.6248, 0.4732], ["Sc", 0.4254, 0.1618, 0.5383], ["O", 0.0246, 0.9056, 0.8842], ["Sc", 0.9421, 0.7441, 0.8379], ["Sc", 0.6395, 0.2045, 0.802], ["O", 0.559, 0.822, 0.7721], ["O", 0.137, 0.5316, 0.7342], ["Sc", 0.4132, 0.4163, 0.7918], ["O", 0.7044, 0.2975, 0.7528], ["Sc", 0.6245, 0.121, 0.9137], ["O", 0.8301, 0.3177, 0.6515], ["O", 0.0121, 0.6463, 0.8908], ["O", 0.6936, 0.6329, 0.6989], ["Sc", 0.8329, 0.8087, 0.682], ["O", 0.8355, 0.6288, 0.7997], ["Sc", 0.8725, 0.9821, 0.7802], ["Sc", 0.3922, 0.8662, 0.8955], ["O", 0.0647, 0.2579, 0.6932], ["O", 0.0566, 0.0276, 0.5003], ["O", 0.3017, 0.7808, 0.754], ["O", 0.9632, 0.3415, 0.7791], ["O", 0.7119, 0.7302, 0.4979], ["Sc", 0.7931, 0.7606, 0.5584], ["O", 0.8273, 0.4992, 0.9587], ["O", 0.8933, 0.8631, 0.9851], ["Sc", 0.1282, 0.7342, 0.7517], ["O", 0.2118, 0.7083, 0.6675], ["O", 0.5303, 0.9979, 0.8824], ["O", 0.1282, 0.3639, 0.5718], ["O", 0.0312, 0.8672, 0.7903], ["Sc", 0.051, 0.5426, 0.559], ["Sc", 0.9969, 0.5159, 0.9376], ["O", 0.0794, 0.638, 0.807], ["O", 0.0134, 0.3093, 0.9501], ["O", 0.5796, 0.5008, 0.4996], ["O", 0.05, 0.6778, 0.9744], ["O", 0.7819, 0.3076, 0.4919], ["O", 0.6367, 0.8663, 0.5842], ["O", 0.915, 0.0981, 0.7327], ["O", 0.304, 0.2106, 0.6657], ["O", 0.3603, 0.3623, 0.9824], ["Sc", 0.5318, 0.4889, 0.5673], ["O", 0.8027, 0.884, 0.8455], ["O", 0.47, 0.8015, 0.9517], ["O", 0.1386, 0.1352, 0.9795], ["O", 0.7877, 0.8451, 0.7447], ["Sc", 0.1322, 0.9849, 0.8331], ["O", 0.5959, 0.1834, 0.6622], ["O", 0.4696, 0.9877, 0.5009], ["O", 0.7324, 0.1112, 0.5949], ["O", 0.9047, 0.4884, 0.7064], ["Sc", 0.4215, 0.7059, 0.7997], ["Sc", 0.1088, 0.8616, 0.541], ["Sc", 0.6009, 0.9604, 0.7329], ["O", 0.972, 0.5065, 0.62], ["O", 0.1696, 0.0982, 0.7759], ["Sc", 0.0952, 0.8418, 0.6408], ["O", 0.6021, 0.4635, 0.643], ["Sc", 0.6017, 0.019, 0.6281], ["O", 0.6912, 0.0313, 0.7864], ["O", 0.9281, 0.8778, 0.5609], ["O", 0.7237, 0.4412, 0.5731], ["O", 0.1949, 0.4862, 0.9461], ["O", 0.4961, 0.2991, 0.5742], ["O", 0.1944, 0.9559, 0.6805], ["O", 0.4593, 0.0366, 0.5853], ["O", 0.5359, 0.223, 0.955], ["O", 0.2634, 0.2038, 0.4956], ["O", 0.8937, 0.6169, 0.5417], ["Sc", 0.8644, 0.2864, 0.722], ["O", 0.2534, 0.3163, 0.7832], ["Sc", 0.1751, 0.2956, 0.9131], ["Sc", 0.2201, 0.3623, 0.7141], ["O", 0.9888, 0.4469, 0.4984], ["Sc", 0.6014, 0.732, 0.6351], ["Sc", 0.1202, 0.1925, 0.5417], ["O", 0.6205, 0.1383, 0.4671], ["Sc", 0.2964, 0.3431, 0.6075], ["O", 0.2669, 0.8029, 0.5049], ["Sc", 0.346, 0.1384, 0.8101], ["Sc", 0.0909, 0.2575, 0.8152], ["Sc", 0.6946, 0.6828, 0.7623], ["Sc", 0.0139, 0.3232, 0.6298], ["O", 0.5036, 0.6751, 0.5793], ["O", 0.349, 0.4998, 0.582], ["O", 0.4501, 0.6719, 0.6721], ["O", 0.2429, 0.9319, 0.9491], ["Sc", 0.1168, 0.7955, 0.9245], ["O", 0.4816, 0.1117, 0.7622], ["O", 0.66, 0.8878, 0.6719], ["Sc", 0.091, 0.0862, 0.7155], ["O", 0.7667, 0.0277, 0.9442], ["O", 0.1356, 0.7033, 0.5834], ["Sc", 0.6172, 0.9048, 0.8348], ["Sc", 0.9654, 0.5164, 0.7688], ["Sc", 0.4703, 0.8599, 0.5559], ["Sc", 0.0724, 0.5722, 0.6735], ["O", 0.3343, 0.5537, 0.8242], ["O", 0.1493, 0.9644, 0.5909], ["Sc", 0.4571, 0.1935, 0.702], ["O", 0.3966, 0.3719, 0.4655], ["O", 0.0011, 0.737, 0.698], ["Sc", 0.1811, 0.5782, 0.8587], ["O", 0.7841, 0.6964, 0.6244], ["O", 0.3139, 0.9691, 0.8383], ["O", 0.9358, 0.9401, 0.6526], ["O", 0.8862, 0.8768, 0.4661], ["O", 0.5029, 0.7704, 0.8537], ["Sc", 0.8957, 0.0303, 0.5966], ["Sc", 0.7932, 0.513, 0.6491], ["Sc", 0.3191, 0.6598, 0.6125], ["O", 0.4483, 0.9927, 0.6836], ["O", 0.4789, 0.2758, 0.8271], ["Sc", 0.7856, 0.4802, 0.5141]]}, "structure_after_r2scan": {"lattice_angstrom": [[10.88, 0.0, 0.0], [0.0, 10.88, 0.0], [0.0, 0.0, 30.154]], "sites_fractional": [["Si", 0.9854, 0.9806, 0.4523], ["Si", 0.2837, 0.2729, 0.4478], ["Si", 0.0279, 0.5182, 0.4526], ["Si", 0.2316, 0.732, 0.4585], ["Si", 0.5208, 0.0229, 0.4513], ["Si", 0.7294, 0.2273, 0.4496], ["Si", 0.4989, 0.4705, 0.4531], ["Si", 0.7689, 0.7783, 0.4508], ["Si", 0.1332, 0.3799, 0.4066], ["Si", 0.3801, 0.1245, 0.4042], ["Si", 0.1289, 0.8708, 0.4087], ["Si", 0.383, 0.6259, 0.414], ["Si", 0.6294, 0.3704, 0.4033], ["Si", 0.8787, 0.1239, 0.4077], ["Si", 0.6276, 0.8803, 0.4061], ["Si", 0.8768, 0.6251, 0.4094], ["Si", 0.0027, 0.2525, 0.3624], ["Si", 0.2496, 0.9983, 0.3618], ["Si", 0.0009, 0.7495, 0.3619], ["Si", 0.2576, 0.5065, 0.3623], ["Si", 0.501, 0.2499, 0.3588], ["Si", 0.7528, 0.003, 0.3605], ["Si", 0.4998, 0.7506, 0.3633], ["Si", 0.7538, 0.5024, 0.3615], ["Si", 0.125, 0.125, 0.3157], ["Si", 0.375, 0.375, 0.3157], ["Si", 0.125, 0.625, 0.3157], ["Si", 0.375, 0.875, 0.3157], ["Si", 0.625, 0.125, 0.3157], ["Si", 0.875, 0.375, 0.3157], ["Si", 0.625, 0.625, 0.3157], ["Si", 0.875, 0.875, 0.3157], ["Si", 0.0, 0.0, 0.2706], ["Si", 0.25, 0.25, 0.2706], ["Si", 0.0, 0.5, 0.2706], ["Si", 0.25, 0.75, 0.2706], ["Si", 0.5, 0.0, 0.2706], ["Si", 0.75, 0.25, 0.2706], ["Si", 0.5, 0.5, 0.2706], ["Si", 0.75, 0.75, 0.2706], ["Si", 0.125, 0.375, 0.2255], ["Si", 0.375, 0.125, 0.2255], ["Si", 0.125, 0.875, 0.2255], ["Si", 0.375, 0.625, 0.2255], ["Si", 0.625, 0.375, 0.2255], ["Si", 0.875, 0.125, 0.2255], ["Si", 0.625, 0.875, 0.2255], ["Si", 0.875, 0.625, 0.2255], ["Si", 0.0, 0.25, 0.1804], ["Si", 0.25, 0.0, 0.1804], ["Si", 0.0, 0.75, 0.1804], ["Si", 0.25, 0.5, 0.1804], ["Si", 0.5, 0.25, 0.1804], ["Si", 0.75, 0.0, 0.1804], ["Si", 0.5, 0.75, 0.1804], ["Si", 0.75, 0.5, 0.1804], ["Si", 0.125, 0.125, 0.1353], ["Si", 0.375, 0.375, 0.1353], ["Si", 0.125, 0.625, 0.1353], ["Si", 0.375, 0.875, 0.1353], ["Si", 0.625, 0.125, 0.1353], ["Si", 0.875, 0.375, 0.1353], ["Si", 0.625, 0.625, 0.1353], ["Si", 0.875, 0.875, 0.1353], ["Si", 0.9969, 0.0046, 0.0907], ["Si", 0.2517, 0.2449, 0.0895], ["Si", 0.9991, 0.4982, 0.091], ["Si", 0.2522, 0.7481, 0.0881], ["Si", 0.5006, 0.9991, 0.0872], ["Si", 0.7487, 0.2508, 0.087], ["Si", 0.4958, 0.5026, 0.0885], ["Si", 0.7414, 0.758, 0.0925], ["Si", 0.1252, 0.373, 0.0459], ["Si", 0.369, 0.1155, 0.0405], ["Si", 0.1211, 0.8782, 0.0473], ["Si", 0.3707, 0.6226, 0.0383], ["Si", 0.62, 0.3787, 0.0424], ["Si", 0.8763, 0.1231, 0.0402], ["Si", 0.6265, 0.8744, 0.0403], ["Si", 0.8584, 0.6215, 0.0531], ["Si", 0.0274, 0.2317, 0.9986], ["Si", 0.2178, 0.0066, 0.994], ["Si", 0.9746, 0.755, 0.0129], ["Si", 0.2591, 0.4683, 0.9944], ["Si", 0.4729, 0.2697, 0.0002], ["Si", 0.786, 0.967, 0.9952], ["Si", 0.5191, 0.7311, 0.995], ["Si", 0.7286, 0.5294, 0.0003], ["O", 0.9529, 0.0859, 0.8305], ["O", 0.3408, 0.8342, 0.6134], ["Sc", 0.8564, 0.0154, 0.8805], ["Sc", 0.5039, 0.5149, 0.6991], ["O", 0.9765, 0.1665, 0.5893], ["O", 0.2471, 0.1606, 0.576], ["Sc", 0.2766, 0.026, 0.6247], ["O", 0.5084, 0.5605, 0.7679], ["O", 0.6247, 0.6271, 0.9823], ["O", 0.1828, 0.1634, 0.8648], ["O", 0.2302, 0.7297, 0.8859], ["O", 0.3905, 0.3712, 0.7197], ["Sc", 0.6561, 0.2664, 0.6116], ["Sc", 0.3231, 0.8164, 0.6895], ["O", 0.1644, 0.4207, 0.6537], ["O", 0.7154, 0.1402, 0.8637], ["O", 0.0884, 0.3905, 0.8681], ["O", 0.1228, 0.6281, 0.4724], ["Sc", 0.4021, 0.1522, 0.537], ["O", 0.0071, 0.8941, 0.8835], ["Sc", 0.9229, 0.7308, 0.8387], ["Sc", 0.6186, 0.1911, 0.8027], ["O", 0.5366, 0.8095, 0.7718], ["O", 0.1135, 0.5193, 0.7343], ["Sc", 0.3918, 0.4054, 0.7908], ["O", 0.6858, 0.2819, 0.7534], ["Sc", 0.6104, 0.1068, 0.9147], ["O", 0.8071, 0.3046, 0.6519], ["O", 0.9973, 0.636, 0.8916], ["O", 0.6715, 0.619, 0.6987], ["Sc", 0.807, 0.7946, 0.681], ["O", 0.8144, 0.6192, 0.7994], ["Sc", 0.8496, 0.9671, 0.7804], ["Sc", 0.3763, 0.8554, 0.8969], ["O", 0.0414, 0.2426, 0.6939], ["O", 0.0447, 0.0234, 0.5004], ["O", 0.278, 0.7667, 0.7526], ["O", 0.9443, 0.3288, 0.7791], ["O", 0.6967, 0.7405, 0.4955], ["Sc", 0.7695, 0.7519, 0.5567], ["O", 0.8191, 0.4912, 0.9602], ["O", 0.8892, 0.8574, 0.9849], ["Sc", 0.1042, 0.7216, 0.7515], ["O", 0.1873, 0.6935, 0.6653], ["O", 0.5121, 0.9874, 0.8823], ["O", 0.1054, 0.3568, 0.5715], ["O", 0.0098, 0.8545, 0.79], ["Sc", 0.0259, 0.5334, 0.5586], ["Sc", 0.9879, 0.5068, 0.9399], ["O", 0.0587, 0.6257, 0.8073], ["O", 0.0026, 0.3018, 0.9506], ["O", 0.5731, 0.4934, 0.5001], ["O", 0.0426, 0.6699, 0.975], ["O", 0.7837, 0.2906, 0.4933], ["O", 0.6118, 0.8547, 0.5832], ["O", 0.8936, 0.0827, 0.7328], ["O", 0.2794, 0.1959, 0.664], ["O", 0.3608, 0.3604, 0.982], ["Sc", 0.5137, 0.4752, 0.5687], ["O", 0.7846, 0.8721, 0.845], ["O", 0.463, 0.7952, 0.9519], ["O", 0.1341, 0.1316, 0.9787], ["O", 0.7637, 0.8333, 0.7437], ["Sc", 0.1137, 0.973, 0.8325], ["O", 0.5702, 0.1713, 0.6608], ["O", 0.459, 0.9868, 0.4994], ["O", 0.7123, 0.0954, 0.5952], ["O", 0.883, 0.4746, 0.7066], ["Sc", 0.3993, 0.6963, 0.7993], ["Sc", 0.0898, 0.8522, 0.5394], ["Sc", 0.5768, 0.9484, 0.733], ["O", 0.9471, 0.4957, 0.6199], ["O", 0.1511, 0.086, 0.7758], ["Sc", 0.0689, 0.8279, 0.6401], ["O", 0.5776, 0.4599, 0.6406], ["Sc", 0.5765, 0.0046, 0.6271], ["O", 0.6683, 0.0173, 0.7867], ["O", 0.9089, 0.8652, 0.5589], ["O", 0.7061, 0.4222, 0.5738], ["O", 0.1879, 0.475, 0.9451], ["O", 0.4786, 0.2853, 0.5729], ["O", 0.1693, 0.9411, 0.6799], ["O", 0.4337, 0.0256, 0.5841], ["O", 0.5348, 0.2178, 0.9558], ["O", 0.246, 0.2072, 0.4945], ["O", 0.8653, 0.603, 0.5416], ["Sc", 0.845, 0.2715, 0.7222], ["O", 0.2323, 0.3037, 0.7829], ["Sc", 0.1626, 0.2854, 0.9135], ["Sc", 0.1945, 0.3506, 0.7151], ["O", 0.981, 0.4464, 0.4966], ["Sc", 0.5763, 0.7197, 0.6328], ["Sc", 0.0976, 0.1912, 0.5387], ["O", 0.62, 0.1311, 0.4657], ["Sc", 0.2691, 0.3289, 0.6077], ["O", 0.2625, 0.7971, 0.5067], ["Sc", 0.3254, 0.1266, 0.81], ["Sc", 0.0708, 0.247, 0.8167], ["Sc", 0.6716, 0.6702, 0.7618], ["Sc", 0.9908, 0.3108, 0.6302], ["O", 0.4791, 0.6642, 0.5768], ["O", 0.3323, 0.4847, 0.5858], ["O", 0.4262, 0.6615, 0.6705], ["O", 0.232, 0.9266, 0.9481], ["Sc", 0.1015, 0.7885, 0.925], ["O", 0.4613, 0.0991, 0.7614], ["O", 0.633, 0.8735, 0.6713], ["Sc", 0.0697, 0.0713, 0.7161], ["O", 0.7571, 0.0177, 0.9444], ["O", 0.1138, 0.6921, 0.5807], ["Sc", 0.598, 0.892, 0.8353], ["Sc", 0.9425, 0.5036, 0.7691], ["Sc", 0.4454, 0.8509, 0.553], ["Sc", 0.0475, 0.5584, 0.6736], ["O", 0.3134, 0.5431, 0.8231], ["O", 0.1252, 0.949, 0.5913], ["Sc", 0.432, 0.179, 0.7009], ["O", 0.3901, 0.3701, 0.4659], ["O", 0.977, 0.7244, 0.6972], ["Sc", 0.1631, 0.5671, 0.8591], ["O", 0.7584, 0.6837, 0.6233], ["O", 0.2956, 0.9567, 0.8374], ["O", 0.9092, 0.925, 0.6506], ["O", 0.8818, 0.8743, 0.4644], ["O", 0.4829, 0.7586, 0.8534], ["Sc", 0.8774, 0.0184, 0.5946], ["Sc", 0.7689, 0.5002, 0.6484], ["Sc", 0.2959, 0.6512, 0.6097], ["O", 0.4232, 0.9812, 0.683], ["O", 0.4581, 0.2651, 0.826], ["Sc", 0.7677, 0.4625, 0.5142]]}, "definitions": "The barrier for holes is the channel's valence edge less the insulator's, and that for electrons is the insulator's conduction edge less the channel's. By our own rule, the glass's valence edge passes over one filled level for every 20 anions, which in oxides usually puts it 0.2 to 0.7 eV under the highest, and with nitrogen can put it further. Its conduction edge passes over up to as many empty levels that are spread over fewer than ten atoms.", "run_times": ["r²SCAN and HSE06 on the channel's crystal in our DFT code (8 atoms): 26 s on 16 vCPUs (Intel Xeon).", "melt, quench and vibrations of the glass with PET-MAD, 6 runs (105 atoms): 959 to 2,937 s each on 4 vCPUs (AMD EPYC, Intel Xeon).", "r²SCAN relaxation of the glass in our DFT code, 6 runs (105 atoms): 75 to 466 s each on 16 vCPUs (AMD EPYC, Intel Xeon).", "levels of the glass in our DFT code, once with HSE06 and twice with dielectric-dependent PBE0, 6 runs (105 atoms): 253 to 497 s each on 16 vCPUs (AMD EPYC).", "melt and quench of the insulator on the channel with PET-MAD, 10 runs (219 atoms): 608 to 1,279 s each on 16 vCPUs (AMD EPYC, Intel Xeon).", "r²SCAN relaxation of the stack in our DFT code, 10 runs (219 atoms): 92 to 233 s each on 16 vCPUs (AMD EPYC, Intel Xeon)."]}